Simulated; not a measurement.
{"formula": "Na7Co2O6", "space_group": "Cc", "property": "a calculation that gave no result", "of": {"calculation": "a slab", "settings": {"faces": 3, "most_electrons": 3000, "hybrid_electrons": 1650, "states": true, "thickness": 12, "hybrid": true}, "face": "(1 1 0)", "cut": "2 of 2"}, "method": {"name": "a slab, for the crystal as relaxed in r²SCAN+U (U = 2.3 eV on Co)", "program": "dft"}, "notes": ["The remaining notes are on the crystal's structure and ground state.", "In our tests on oxides, the gap in r²SCAN with a U missed measured ones by 0.5 eV on average, and was about as often too wide as too narrow.", "r²SCAN+U can choose the wrong magnetic order, or give one to a crystal that really has none.", "With a U, an order of the d orbitals can distort a crystal far more than it really does."], "caution": "Some of these results are doubtful; see the notes after them.", "structure": {"cell": {"a": 14.459, "b": 5.753, "c": 10.585, "beta": 105.13}, "sites": [["Na", "4a", 0, 0.0324, 0], ["Na", "4a", 0.0499, 0.4597, 0.3904], ["Na", "4a", 0.1027, 0.0993, 0.7853], ["Na", "4a", 0.205, 0.1276, 0.5387], ["Na", "4a", 0.2639, 0.4316, 0.943], ["Na", "4a", 0.3257, 0.1394, 0.3439], ["Na", "4a", 0.4369, 0.0944, 0.0955], ["Co", "4a", 0.143, 0.3868, 0.1564], ["Co", "4a", 0.3893, 0.3858, 0.7317], ["O", "4a", 0.09, 0.3178, 0.6037], ["O", "4a", 0.1438, 0.234, 0.9979], ["O", "4a", 0.1732, 0.264, 0.3207], ["O", "4a", 0.3649, 0.2704, 0.5702], ["O", "4a", 0.3855, 0.2264, 0.8747], ["O", "4a", 0.4376, 0.3318, 0.2693]], "relaxed_in": "r²SCAN+U (U = 2.3 eV on Co)", "starting_structure": "a measured one from the Crystallography Open Database"}, "ground_state": {"method": "r²SCAN+U", "program": "dft", "energy_above_hull_meV_per_atom": 5, "magnetic_order": "ferrimagnetic"}, "notes_on_the_results": {"notes": ["Those differ slightly, which adds to the error of any difference between the runs, and can by itself fail a check.", "The slab of (1 1 0) gave no values. A run needed more time or memory than it was given.", "The remaining notes are on the crystal's structure and ground state.", "The crystal's relaxation began in space group C2/c with 30 atoms in the primitive cell, and didn't keep that symmetry."]}, "run_times": {"this_calculation": ["The learned potential PET-OMat, first guess at the structure, which DFT may not use (30 atoms): 12 s on 4 vCPUs (Intel Xeon).", "The learned potential PET-OMat, screening and relaxations of candidate slabs, 4 runs: from 79 s (at most 96 atoms, 1 face) to 9.8 min (at most 200 atoms, 5 faces) on 16 vCPUs (AMD EPYC), summing to 23 min.", "r²SCAN+U single point, with its SCF unconverged, 6 runs (90 atoms, spin-polarised, cell with vacuum): from 17 min (8 k-points) to 89 min (12 k-points) on 16 vCPUs, summing to 4.7 h.", "r²SCAN+U single point, with its SCF unconverged (90 atoms, 60 k-points, spin-polarised, cell with vacuum): 2.4 h on 32 vCPUs (Intel Xeon).", "r²SCAN+U single point, 3 runs (90 atoms, spin-polarised, cell with vacuum): from 48 min (6 k-points) to 3.7 h (8 k-points) on 32 vCPUs (Intel Xeon), summing to 6.2 h.", "r²SCAN+U single point (90 atoms, 8 k-points, spin-polarised, cell with vacuum): 30 min on 16 vCPUs (Intel Xeon).", "r²SCAN+U single point, 7 runs (spin-polarised): from 10 s (30 atoms, 32 k-points) to 90 min (90 atoms, 42 k-points, cell with vacuum) on 16 vCPUs, summing to 1.9 h.", "r²SCAN+U single point, unfinished, 4 runs (90 atoms, spin-polarised, cell with vacuum): from 16 min (60 k-points) to 5.0 h (6 k-points) on 32 vCPUs (Intel Xeon), summing to 15 h.", "r²SCAN+U single point, out of memory (90 atoms, 8 k-points, spin-polarised, cell with vacuum): 4 s on 16 vCPUs (AMD EPYC).", "r²SCAN+U single point, out of memory (90 atoms, 60 k-points, spin-polarised, cell with vacuum): 23 s on 32 vCPUs (Intel Xeon).", "r²SCAN+U relaxation in a fixed cell, 2 runs (spin-polarised): 29 s (30 atoms, 30 k-points, 7 steps) and 2.5 min (60 atoms, 6 k-points, cell with vacuum, 11 steps) on 16 vCPUs (AMD EPYC).", "r²SCAN+U single point with band energies (30 atoms, 25 k-points, bands at 1 k-point, spin-polarised): 20 s on 16 vCPUs (Intel Xeon).", "HSE06 single point with band energies (30 atoms, 25 k-points, bands at 2 k-points, spin-polarised): 67 s on 16 vCPUs (AMD EPYC).", "Together these used 884 vCPU-hours."]}}